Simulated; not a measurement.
{"formula": "KTh2(PO4)3", "space_group": "C2/c", "property": "phonon spectrum", "method": {"name": "harmonic phonons by finite displacements in r²SCAN", "program": "Our DFT code for the forces and phonopy 4.13 for the interpolation, with our own scripts for the force constants and sums", "known_error": "In our tests of r²SCAN, 11 of 136 crystals with a measured structure had an imaginary mode, and in 7 crystals whose lowest mode was at 20i to 73i cm⁻¹, VASP's lay within 9 cm⁻¹ of it."}, "notes": ["The force constants are from frozen waves at 6 distinct wavevectors, on a superlattice that is at least 13 Å across.", "The LO–TO splitting is from Born charges and ε∞ found by perturbation theory in our DFT code with r²SCAN.", "The optical frequencies at Γ are without the shift of the longitudinal modes.", "The zone's boundary is listed only where a wave doubles the cell.", "The dispersion's lines are in the reciprocal axes of the conventional cell, and run from Γ up to the wave that doubles the primitive cell. A point with * is interpolated, which is least sure for the lowest branches, and can make a real mode imaginary. At ζ = 0 the longitudinal modes have their shift for that direction. Only the lowest and the highest modes are listed, and … stands for the rest.", "A negative frequency is an imaginary one.", "Wavevectors q are in the reciprocal axes of the conventional cell.", "The vibrations are calculated without spin–orbit coupling, which can shift them with such heavy atoms.", "The remaining notes are on the crystal's structure and ground state.", "The gap in r²SCAN is typically 20 to 30% too narrow, by our tests."], "caution": "Some of these results are doubtful; see the notes after them.", "structure": {"cell": {"a": 17.691, "b": 6.862, "c": 8.155, "beta": 101.89}, "sites": [["K", "4e", 0, 0.0993, 0.25], ["Th", "8f", 0.1538, 0.4071, 0.0341], ["P", "4e", 0, 0.5995, 0.25], ["P", "8f", 0.1903, 0.0882, 0.6847], ["O", "8f", 0.0256, 0.2787, 0.9093], ["O", "8f", 0.0714, 0.4697, 0.2457], ["O", "8f", 0.1419, 0.0967, 0.1569], ["O", "8f", 0.154, 0.2534, 0.5713], ["O", "8f", 0.2027, 0.151, 0.8723], ["O", "8f", 0.2249, 0.4523, 0.3296]], "relaxed_in": "r²SCAN", "starting_structure": "a measured one from the Crystallography Open Database"}, "values": {"has_imaginary_modes": true, "most_imaginary_frequency_cm-1": -36, "most_imaginary_at": "q = (1/2, 1/2, 0)", "highest_frequency_cm-1": 1193, "optical_frequencies_at_gamma_cm-1": [-32, 44, 60, 80, 81, 89, 94, 100, 102, 105, 109, 115, 122, 130, 135, 139, 141, 150, 151, 162, 165, 170, 171, 178, 180, 181, 184, 188, 192, 193, 203, 208, 213, 216, 218, 222, 224, 233, 234, 238, 242, 245, 248, 257, 260, 261, 265, 271, 289, 289, 293, 371, 379, 381, 401, 410, 419, 441, 451, 463, 477, 488, 490, 518, 525, 530, 542, 549, 552, 557, 559, 564, 572, 578, 580, 599, 612, 622, 623, 628, 640, 933, 934, 935, 948, 948, 964, 968, 972, 980, 982, 992, 1000, 1013, 1025, 1046, 1059, 1067, 1070, 1074, 1083, 1084, 1085, 1119, 1144], "highest_longitudinal_frequency_at_gamma_cm-1": 1193, "frequencies_at_zone_boundary_cm-1": {"q = (1/2, 1/2, 0)": [-36, 39, 60, 64, 76, 88, 93, 99, 102, 103, 112, 113, 116, 120, 124, 130, 131, 132, 141, 144, 150, 150, 157, 157, 161, 164, 165, 172, 177, 191, 192, 197, 197, 205, 207, 214, 217, 218, 224, 226, 232, 234, 234, 241, 254, 254, 260, 263, 271, 271, 280, 288, 311, 322, 371, 378, 391, 392, 419, 419, 446, 447, 462, 464, 490, 490, 529, 537, 541, 546, 547, 550, 551, 556, 568, 572, 580, 580, 608, 609, 618, 624, 632, 636, 931, 934, 945, 945, 964, 966, 970, 972, 977, 979, 994, 994, 1011, 1030, 1042, 1043, 1048, 1057, 1078, 1080, 1115, 1123, 1183, 1183], "q = (1, 0, 0)": [-30, 38, 43, 49, 61, 66, 82, 87, 87, 92, 95, 103, 105, 112, 116, 117, 119, 131, 132, 146, 150, 151, 159, 168, 170, 176, 176, 177, 180, 183, 186, 189, 204, 207, 208, 208, 217, 221, 222, 236, 237, 239, 239, 245, 251, 254, 255, 261, 265, 267, 278, 290, 294, 312, 373, 374, 389, 404, 408, 418, 440, 454, 459, 470, 494, 498, 519, 524, 536, 548, 549, 554, 558, 563, 564, 570, 571, 581, 605, 614, 619, 630, 630, 647, 935, 938, 940, 944, 947, 972, 974, 976, 980, 988, 999, 1010, 1010, 1020, 1045, 1056, 1074, 1078, 1079, 1082, 1096, 1108, 1138, 1148], "q = (1, 0, 1/2)": [17, 17, 63, 63, 66, 66, 71, 71, 88, 88, 95, 95, 110, 110, 119, 119, 130, 130, 137, 137, 152, 152, 160, 160, 172, 172, 183, 183, 190, 190, 198, 198, 203, 203, 207, 207, 214, 214, 226, 226, 236, 236, 241, 241, 247, 247, 255, 255, 267, 267, 278, 278, 296, 296, 375, 375, 392, 392, 417, 417, 446, 446, 471, 471, 490, 490, 521, 521, 542, 542, 551, 551, 565, 565, 571, 571, 576, 576, 605, 605, 629, 629, 634, 634, 934, 934, 945, 945, 972, 972, 973, 973, 980, 980, 1013, 1013, 1026, 1026, 1053, 1053, 1068, 1068, 1077, 1077, 1086, 1086, 1140, 1140], "q = (1/2, 1/2, 1/2)": [19, 20, 69, 76, 77, 85, 93, 94, 95, 105, 112, 112, 117, 120, 122, 122, 129, 135, 145, 148, 150, 152, 153, 157, 158, 174, 176, 181, 186, 190, 194, 196, 200, 200, 203, 204, 210, 214, 217, 228, 230, 235, 241, 246, 249, 255, 258, 261, 264, 268, 289, 294, 296, 304, 373, 374, 395, 396, 414, 415, 451, 452, 454, 462, 488, 492, 533, 537, 540, 542, 545, 547, 556, 565, 568, 569, 582, 582, 604, 615, 623, 627, 629, 638, 936, 939, 944, 948, 960, 964, 972, 973, 976, 976, 994, 996, 1019, 1022, 1039, 1040, 1049, 1052, 1078, 1079, 1128, 1147, 1152, 1168], "q = (0, 0, 1/2)": [20, 20, 55, 55, 65, 65, 77, 77, 94, 94, 103, 103, 110, 110, 116, 116, 127, 127, 135, 135, 143, 143, 163, 163, 166, 166, 178, 178, 193, 193, 197, 197, 203, 203, 206, 206, 214, 214, 221, 221, 236, 236, 247, 247, 252, 252, 261, 261, 271, 271, 275, 275, 306, 306, 375, 375, 390, 390, 417, 417, 445, 445, 464, 464, 498, 498, 522, 522, 538, 538, 553, 553, 559, 559, 570, 570, 580, 580, 613, 613, 624, 624, 636, 636, 933, 933, 947, 947, 967, 967, 976, 976, 980, 980, 1000, 1000, 1021, 1021, 1044, 1044, 1072, 1072, 1082, 1082, 1114, 1114, 1129, 1129]}, "dispersion_cm-1": {"(ζ, 0, 0)": {"ζ = 0": [-29, 0, 0, 0, 44, 60, 80, 81, 89, 94, 100, 103, 105, 109, 115, 122, 130, "…", 1083, 1084, 1119, 1137, 1148], "ζ = 1/2*": [-29, 24, 30, 44, 51, 62, 77, 83, 87, 93, 96, 104, 108, 109, 114, "…", 1080, 1089, 1115, 1138, 1148], "ζ = 1": [-30, 38, 43, 49, 61, 66, 82, 87, 87, 92, 95, 103, 105, 112, 116, "…", 1082, 1096, 1108, 1138, 1148]}, "(0, ζ, 0)": {"ζ = 0": [-32, 0, 0, 0, 44, 60, 80, 81, 89, 94, 100, 102, 105, 109, 115, 122, 130, "…", 1084, 1085, 1119, 1144, 1193], "ζ = 1/2*": [-36, 39, 60, 62, 79, 92, 92, 93, 102, 103, 109, 110, 118, 121, 129, "…", 1080, 1115, 1123, 1182, 1184], "ζ = 1": [-30, 38, 43, 49, 61, 66, 82, 87, 87, 92, 95, 103, 105, 112, 116, "…", 1082, 1096, 1108, 1138, 1148]}, "(0, 0, ζ)": {"ζ = 0": [-20, 0, 0, 0, 44, 60, 80, 83, 89, 94, 100, 103, 105, 109, 115, 122, 130, "…", 1083, 1084, 1119, 1136, 1144], "ζ = 1/4*": [-13, 28, 32, 40, 54, 66, 76, 82, 82, 99, 101, 104, 105, 110, 110, "…", 1084, 1090, 1123, 1134, 1135], "ζ = 1/2": [20, 20, 55, 55, 65, 65, 77, 77, 94, 94, 103, 103, 110, 110, 116, 116, 127, 127, 135, 135, 143, 143, 163, 163, 166, 166, 178, 178, 193, 193, "…", 1044, 1044, 1072, 1072, 1082, 1082, 1114, 1114, 1129, 1129]}}, "density_of_states": {"bin_width_cm-1": 100, "percent_of_modes": [8, 21, 19, 5, 8, 11, 6, 0, 0, 11, 8, 3], "percent_imaginary": 0.8}, "mean_frequency_cm-1": null, "zero_point_energy_meV_per_atom": null, "vibrational_entropy_J_per_K_mol_atoms": null, "isochoric_heat_capacity_J_per_K_mol_atoms": null}, "ground_state": {"method": "r²SCAN", "program": "our DFT code", "energy_above_hull_meV_per_atom": 0, "magnetic_order": "none"}, "notes_on_the_results": {"notes": ["There are imaginary modes at 3 of the 6 wavevectors that were calculated. The lowest calculated mode is 36i cm⁻¹ at q = (1/2, 1/2, 0). It has 97% of its kinetic energy on K. K moves furthest. So the crystal would distort at 0 K, unless zero-point motion prevents it. Heat can make such a structure stable, which harmonic phonons can't show.", "The sums over the modes don't count as values, since they need every mode to be real. With every imaginary mode, which is 0.8% of all, taken as a real one of the same size, the sums over the zone give a mean frequency of 458 cm⁻¹, a zero-point energy of 85.2 meV per atom, and at 298 K an entropy of 19.1 and a heat capacity of 16.9 J/(K·mol of atoms). The lowest gap in the spectrum runs from 333 to 370 cm⁻¹."]}, "run_times": {"this_property": ["Our DFT code, r²SCAN single point, 248 runs: from 14 s (36 atoms, 48 k-points) to 74 s (72 atoms, 24 k-points) on 16 vCPUs, summing to 2.8 h.", "Our DFT code, r²SCAN DFPT permittivity and Born charges with their ground state (36 atoms, 30 k-points, further k-points of its own for the field's response): 27 s on 16 vCPUs (AMD EPYC).", "phonopy, phonon spectrum and thermal properties from given force constants (36 atoms): 17 s on 4 vCPUs (AMD EPYC).", "phonopy, phonon density of states from given force constants (36 atoms): 7 s on 4 vCPUs (AMD EPYC).", "phonopy, phonon dispersion from given force constants (36 atoms): 2 s on 4 vCPUs (AMD EPYC).", "Together these used 45 vCPU-hours."]}}